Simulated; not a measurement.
{"fragment": "CF2O", "formula": "COF2", "face": "W(110)", "about": "Part of a network of reactions for the thermal atomic layer deposition of W on itself. The slab was cut from the crystal at rev-vdW-DF2's lattice (a = 3.172 Å), and is 6.7 Å thick, with its lowest 50% of atoms held. In rev-vdW-DF2's tests of this slab with Cl, CO and an adatom, a finer k-mesh than the energies' moved an energy of adsorption by up to 0.04 eV (2.1%), a wider cell (where the site was the same) by 0.010 eV (0.5%), and more held layers by 0.02 eV (0.8%), where the percentages are of those energies' mean size.", "method": "Plane-wave PAW DFT. rev-vdW-DF2 made the structures and vibrations, from starts that learned potentials proposed, and r²SCAN+rVV10, optB88-vdW and RPBE are single points on those structures. optB88-vdW is close kin to rev-vdW-DF2, so their agreement shows little, and RPBE has no dispersion, so it binds large fragments too weakly. A star marks what is adsorbed. Each fragment is alone in its cell on a clean face, where a film that grows is crowded and rough. Energies are electronic, with no zero-point energy unless they say so. The slab is W64, with its lowest 32 atoms held, in a cell of 1.14 nm² by 22.5 Å, with a dipole correction. Its k-mesh is 3×3 for structures and 3×3 for energies, which are extrapolated from a Gaussian smearing of 0.2 eV. Each energy had a search for lower electronic states. rev-vdW-DF2's also tested for a magnet, and the other methods have spin only where it found one. Free molecules and solids were relaxed in rev-vdW-DF2 too, in cells and meshes of their own, and each method has one cutoff for them and the slab. Atoms count as bonded within 1.22 times the sum of their covalent radii plus 0.1 Å, and hollows of different stacking aren't told apart. Wavenumbers are with the slab held still, so by the reduced mass the stretch of a bond to one of its atoms is too low, by up to about half where that atom is much the lighter.", "search": "The learned potential PET-MAD relaxed 112 starts, which were made by docking it at random sites. It then tried 64 changes to the lowest. Another learned potential relaxed 144 more starts. DFT relaxed 3 of the proposed structures.", "known_errors": ["Against 9 binding energies of H, O and small molecules on Ru, Rh and Ir, derived from measurements, the mean absolute error was 0.33 eV (29% of the mean size) in rev-vdW-DF2, 0.49 (43%) in r²SCAN+rVV10, 0.33 (29%) in optB88-vdW and 0.29 (25%) in RPBE. In rev-vdW-DF2, all of them were too strong. RPBE's error is mostly that of NH₃ and two alkanes, which it binds too weakly or not at all. In rev-vdW-DF2, 7 differences between them of over 0.2 eV (0.61 on average) were 25% off, and 100% had the right sign. So rev-vdW-DF2 missed our pass mark (0.2 eV and 25%, with differences under 50% off and 85% right in sign). Trends between faces are barely tested. No measured case had a halogen, a precursor or a large ligand, or was on Mo or a compound.", "A random 75 early fragments were searched again, about three times as hard and from another seed. In rev-vdW-DF2 that found a state over 0.1 eV lower (3% of a mean formation energy) in 6 of them, by at most 0.8 eV. The larger ones among them had had about 50 to 65 starts on PET-MAD, where later ones have 112."], "first_starts_that_became_something_else_on_PET-MAD": {"CFO* + F*": 67, "CO* + 2 F*": 9}, "adsorption_energy_eV": {"reaction": "CF2O(g) → CF2O*", "rev-vdW-DF2": -1.32, "r²SCAN+rVV10": -1.62, "optB88-vdW": -1.35, "RPBE": -0.39, "range": "1.23 eV, 105% of their mean size (0.30 eV without RPBE)", "signs": "agree"}, "formation_energy_eV": {"reaction": "H2O(g) + CH4(g) + 2 HF(g) → CF2O* + 4 H2(g)", "rev-vdW-DF2": 1.44, "r²SCAN+rVV10": 1.39, "optB88-vdW": 1.33, "RPBE": 2.6, "range": "1.27 eV, 75% of their mean size (0.11 eV without RPBE)", "signs": "agree"}, "desorption": {"about": "Whole, by detailed balance with an ideal gas, assuming that every collision sticks with no barrier, on 15 sites a nm². It may react sooner. The adsorbate's atoms vibrate harmonically on a rigid slab, with imaginary modes and those under 50 cm⁻¹ raised to that, which understates the entropy of what is loosely bound.", "°C": [200, 300, 400], "rev-vdW-DF2_zero_point_change_on_adsorbing_eV": -0.05, "free_energy_of_adsorption_at_10_Pa_eV": {"rev-vdW-DF2": [-0.1, 0.15, 0.4], "r²SCAN+rVV10": [-0.4, -0.15, 0.1], "optB88-vdW": [-0.14, 0.12, 0.37], "RPBE": [0.82, 1.07, 1.32]}, "log10_rate_constant_per_s": {"rev-vdW-DF2": [2.9, 5.3, 6.9], "r²SCAN+rVV10": [-0.3, 2.7, 4.7], "optB88-vdW": [2.5, 5.0, 6.7], "RPBE": [12.7, 13.4, 13.8], "range": [13.0, 10.7, 9.1], "range_without_RPBE": [3.2, 2.6, 2.2]}}, "in_rev-vdW-DF2": {"bonded": "O to 3 W; C to 1 W", "bonds_to_the_slab_Å": {"O1–W(s)": [2.21, 2.21, 2.27], "C2–W(s)": [2.26]}, "own_bonds_Å": {"O1–C2": 1.5, "C2–F3": 1.38, "C2–F4": 1.38}, "bader_charge_e": -1.25, "bader_charges_e": {"O1": -1.09, "C2": 1.11, "F3": -0.64, "F4": -0.63}, "work_function_eV": {"clean": 5.02, "with_it": 5.27}, "d_band_centre_of_the_bonded_atoms_when_clean_eV": 0.0, "largest_move_of_a_slab_atom_Å": 0.13, "wavenumbers_cm-1": "24 124 149 199 223 289 446 454 592 679 896 953", "poses_and_their_eV_above_it_on_the_structures_mesh": [["O to 3 W; C to 1 W", 0.0], ["O to 3 W; C to 1 W", 0.05]], "structure_Å": "O1 0.00 0.00 1.40; C2 -1.13 0.81 1.94; F3 -1.79 -0.05 2.80; F4 -0.53 1.72 2.79; W(s) -1.33 -1.07 0.01; W(s) 1.48 -1.05 0.04; W(s) 0.57 1.62 0.01; W(s) -2.24 1.59 0.12"}, "doubts": ["Some of these results are doubtful; see the notes after them."], "notes_on_the_results": {"doubts": ["In DFT 1 of its 3 starts didn't stay whole, and the lowest of those became CFO* + F*, so this minimum may be a high and short-lived one, whose energy is no guide to how strongly the face binds it."]}, "run_times": ["a search for a fragment's poses with the learned potential PET-MAD (68 atoms): 442 s on 16 vCPUs (AMD EPYC).", "relaxations with a learned potential, and not DFT (68 atoms): 26 s on one shared H100.", "rev-vdW-DF2 relaxation of a slab, 4 runs (64 to 68 atoms): 78 to 349 s each on 16 vCPUs (AMD EPYC, Intel Xeon).", "rev-vdW-DF2 single point on a slab, with a search for lower electronic states, 3 runs (64 to 68 atoms): 35 to 337 s each on 16 vCPUs (AMD EPYC).", "r²SCAN+rVV10 single point on a slab, with a search for lower electronic states, 2 runs (64 to 68 atoms): 152 to 196 s each on 16 vCPUs (Intel Xeon).", "optB88-vdW single point on a slab, with a search for lower electronic states, 2 runs (64 to 68 atoms): 55 to 75 s each on 16 vCPUs (AMD EPYC).", "RPBE single point on a slab, with a search for lower electronic states, 2 runs (64 to 68 atoms): 36 to 51 s each on 16 vCPUs (AMD EPYC).", "rev-vdW-DF2 force constants of an adsorbate by finite differences in the DFT code (68 atoms): 1,952 s on 16 vCPUs (Intel Xeon)."]}